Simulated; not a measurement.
{"material": "amorphous Si₉₅H₅ at 2.266 g/cm³", "family": "covalent amorphous films", "design": {"base": "Si", "second": "H", "second_percent": 5, "third": null, "third_percent": 0, "fourth": null, "fourth_percent": 0, "packing": 98}, "nominal_atomic_percent": {"H": 5.0, "Si": 95.0}, "method": "One cell of this glass, which learned potentials quenched from the melt and DFT then relaxed. One cell's values scatter about the glass's. Springs hindered gas molecules from forming while it was hot, and where there is Si they also hinder any O from bonding to C or H. The density is an input. So fast a quench leaves far more dangling bonds than a real film has, and the composition may really crystallise or unmix. VASP then calculated the cells in r²SCAN+rVV10 at one k-point, without spin. A cell counts as relaxed if no force is over 0.15 eV/Å. A learned potential proposes how the ions follow a strain or a field, and directions in which it slides are pinned. That can leave one cell's modulus a fifth too high. The moduli are Voigt's averages, an upper bound. Neighbours are counted within 0.4 Å of the sum of their covalent radii but not across four-membered rings, and their means are over the atoms other than hydrogen. The mean bond length averages each kind of bond's median, and leaves out bonds to hydrogen. The formation energy is from the elements' crystals and molecules, whose runs had their own cutoff and k-meshes, with no correction. The electrons' responses are plain r²SCAN's. The spectrum is of independent electrons on a finer mesh, with the empty bands raised by HSE06's shift. The index is at 633 nm, from ε∞ in a finite field, with that spectrum's dispersion. A defect's absorption can pull a cell's index below √ε∞.", "check_against_measurements": {"summary": "Against measurements on deposited films, at their measured densities, this method's mean error, and its root-mean-square error in a change, were: Young's modulus 15% high and 31% (9 cases, and 4 with no value); index 31% high and 76% (10 cases, and 7 with no value); dielectric constant κ 4% low and 23% (13 cases, and 1 with no value). Over amorphous materials of all sorts, they were 1% high and 2% for 50 bond lengths, and 1% high and 13% for 53 coordination numbers. The index did no better than predicting no change. No formation energy or thermal conductivity was compared.", "properties": {"Young's modulus": {"bar": "missed, with an error in a change of 31%, against a bar of 22% and 143% for predicting no change", "least_change_taken_as_resolved": "37%"}, "dielectric constant κ": {"bar": "missed, with an error in a change of 23%, against a bar of 15% and 40% for predicting no change", "least_change_taken_as_resolved": "27%"}, "mean bond length": {"bar": "missed, with an error in a change of 2.7% among films, against a bar of 2% and 22% for predicting no change", "least_change_taken_as_resolved": "4%"}, "mean coordination number": {"bar": "missed, with an error in a change of 13% (15% among films), against a bar of 10% and 69% for predicting no change", "least_change_taken_as_resolved": "17%"}}, "failed": {"refractive index": "an error in a change of 76%, against a bar of 3.5% and 18% for predicting no change"}}, "doubts": ["Its gap in r²SCAN is under 0.25 eV on the spectrum's finer mesh, and defect levels often inflate such a cell's ε∞, which here is 16.2."], "atoms_in_the_cell": {"H": 6, "Si": 100}, "density_g_per_cm3": 2.266, "youngs_modulus_gpa": 101.837, "mean_coordination": 4.0, "mean_bond_length_angstrom": 2.349, "formation_energy_ev_per_atom": 0.272, "pressure_gpa": 1.336, "bulk_modulus_gpa": 71.781, "shear_modulus_gpa": 40.298, "electronic_dielectric_constant": 16.231, "hse06_gap_between_levels_at_gamma_ev": 0.458, "failures": [], "structure_from_the_learned_potential": {"cubic_cell_side_angstrom": 12.729, "positions_angstrom": {"H": [[12.696, 1.003, 0.593], [5.764, 11.935, 0.605], [10.57, 2.247, 12.224], [9.652, 0.189, 12.302], [8.074, 11.867, 0.99], [11.386, 0.669, 10.597]], "Si": [[5.932, 5.691, 4.061], [0.259, 8.245, 9.317], [8.824, 7.207, 1.516], [10.22, 6.179, 8.119], [7.384, 8.751, 2.433], [3.704, 8.401, 1.04], [8.738, 3.307, 2.469], [0.625, 3.893, 12.423], [12.185, 2.396, 3.963], [4.65, 9.641, 4.438], [10.877, 4.757, 9.844], [5.046, 3.959, 2.774], [3.114, 1.507, 7.109], [1.595, 11.187, 2.916], [8.201, 0.129, 12.614], [12.344, 10.457, 6.604], [7.742, 11.543, 5.087], [4.334, 2.523, 11.756], [2.778, 10.427, 6.915], [8.934, 3.513, 9.887], [1.718, 3.305, 6.851], [10.281, 9.665, 7.17], [8.626, 11.262, 7.243], [8.008, 5.738, 7.33], [9.548, 8.659, 5.224], [9.19, 0.633, 4.973], [6.798, 12.01, 10.892], [4.922, 0.317, 3.648], [6.209, 7.964, 4.271], [3.654, 10.227, 2.423], [8.493, 2.353, 7.978], [5.79, 3.728, 0.528], [1.03, 10.309, 8.464], [11.936, 5.175, 1.06], [9.604, 0.571, 7.253], [7.599, 7.765, 6.211], [1.773, 4.424, 8.908], [2.19, 12.522, 5.889], [10.244, 5.514, 4.198], [0.852, 7.814, 4.29], [11.16, 7.606, 3.899], [10.349, 5.338, 12.041], [6.978, 4.624, 9.16], [4.619, 5.167, 6.063], [2.788, 4.35, 2.969], [1.847, 11.533, 12.03], [6.543, 9.691, 11.411], [4.598, 11.116, 8.255], [5.35, 5.8, 10.306], [11.286, 0.23, 3.994], [0.002, 8.651, 0.586], [9.424, 3.192, 12.091], [7.71, 2.36, 0.642], [3.539, 0.315, 9.056], [8.448, 8.409, 10.365], [4.953, 2.821, 6.502], [8.881, 3.907, 6.255], [3.479, 4.437, 10.548], [0.061, 3.456, 10.189], [8.077, 2.585, 4.523], [10.743, 8.467, 1.783], [8.165, 5.491, 3.105], [2.124, 5.634, 12.043], [0.246, 10.949, 1.012], [3.093, 0.712, 0.103], [0.049, 10.005, 4.309], [0.584, 6.947, 2.071], [1.174, 1.876, 0.752], [12.215, 3.019, 6.275], [5.441, 11.621, 5.42], [5.962, 8.313, 0.583], [12.512, 1.16, 9.75], [4.503, 9.584, 10.165], [7.087, 8.593, 8.406], [1.529, 2.369, 2.952], [11.089, 10.837, 2.751], [1.1, 7.766, 11.429], [11.732, 1.203, 7.585], [2.954, 8.555, 5.564], [10.571, 8.306, 9.035], [3.668, 7.033, 7.225], [10.956, 3.884, 2.71], [2.588, 0.438, 3.729], [11.213, 5.126, 6.271], [6.287, 6.026, 12.432], [2.703, 6.251, 1.472], [6.911, 10.962, 8.719], [1.453, 6.601, 8.047], [5.765, 2.359, 4.331], [8.483, 6.682, 12.0], [8.86, 10.211, 3.548], [5.014, 7.686, 8.995], [0.621, 6.168, 5.902], [4.601, 12.215, 1.506], [12.595, 12.605, 5.944], [6.259, 2.515, 8.402], [2.811, 9.351, 11.788], [2.451, 4.834, 5.221], [1.442, 12.224, 9.844], [5.397, 1.15, 10.195]]}}, "structure_relaxed_by_dft": {"cubic_cell_side_angstrom": 12.729, "positions_angstrom": {"H": [[12.673, 0.993, 0.503], [5.709, 11.867, 0.552], [10.556, 2.174, 12.152], [9.644, 0.08, 12.47], [7.948, 11.859, 1.123], [11.38, 0.625, 10.582]], "Si": [[5.887, 5.716, 4.061], [0.261, 8.253, 9.335], [8.856, 7.191, 1.541], [10.242, 6.198, 8.142], [7.429, 8.774, 2.447], [3.747, 8.384, 1.055], [8.717, 3.337, 2.413], [0.616, 3.887, 12.421], [12.168, 2.413, 3.995], [4.686, 9.689, 4.448], [10.919, 4.805, 9.867], [5.038, 3.976, 2.747], [3.111, 1.52, 7.085], [1.569, 11.153, 2.909], [8.175, 0.088, 12.727], [12.345, 10.485, 6.639], [7.71, 11.554, 5.135], [4.341, 2.514, 11.727], [2.777, 10.425, 6.943], [8.955, 3.576, 9.835], [1.688, 3.3, 6.808], [10.275, 9.721, 7.206], [8.611, 11.301, 7.291], [8.022, 5.783, 7.342], [9.545, 8.687, 5.29], [9.213, 0.624, 4.982], [6.833, 12.009, 10.929], [4.923, 0.296, 3.622], [6.213, 7.991, 4.262], [3.635, 10.21, 2.443], [8.577, 2.445, 7.888], [5.786, 3.733, 0.507], [1.048, 10.302, 8.487], [11.955, 5.159, 1.101], [9.621, 0.595, 7.26], [7.576, 7.793, 6.216], [1.763, 4.409, 8.873], [2.206, 12.509, 5.875], [10.136, 5.397, 4.307], [0.958, 7.868, 4.237], [11.131, 7.547, 4.05], [10.36, 5.274, 12.087], [6.969, 4.641, 9.143], [4.606, 5.151, 6.058], [2.777, 4.338, 2.922], [1.858, 11.519, 12.045], [6.528, 9.69, 11.395], [4.656, 11.185, 8.139], [5.345, 5.815, 10.291], [11.303, 0.24, 3.983], [12.705, 8.656, 0.553], [9.411, 3.126, 12.028], [7.698, 2.349, 0.607], [3.551, 0.326, 9.026], [8.417, 8.382, 10.382], [4.955, 2.816, 6.477], [8.68, 3.988, 6.071], [3.488, 4.417, 10.496], [0.062, 3.448, 10.18], [8.037, 2.505, 4.417], [10.821, 8.388, 1.865], [8.113, 5.506, 3.093], [2.145, 5.603, 12.012], [0.214, 10.951, 0.991], [3.091, 0.709, 0.105], [0.002, 10.005, 4.35], [0.63, 6.944, 2.032], [1.15, 1.862, 0.739], [12.163, 3.066, 6.305], [5.406, 11.695, 5.477], [6.005, 8.305, 0.594], [12.523, 1.14, 9.767], [4.462, 9.644, 10.135], [7.066, 8.577, 8.411], [1.5, 2.351, 2.95], [11.077, 10.81, 2.788], [1.118, 7.734, 11.437], [11.762, 1.214, 7.593], [3.001, 8.57, 5.567], [10.551, 8.336, 9.05], [3.674, 7.015, 7.22], [10.937, 3.881, 2.743], [2.58, 0.417, 3.702], [11.368, 5.249, 6.331], [6.308, 6.013, 12.428], [2.739, 6.232, 1.423], [6.921, 10.922, 8.758], [1.464, 6.61, 8.056], [5.721, 2.353, 4.288], [8.51, 6.641, 12.017], [8.857, 10.232, 3.617], [4.977, 7.718, 9.009], [0.684, 6.244, 5.873], [4.588, 12.191, 1.493], [12.614, 12.619, 5.94], [6.312, 2.517, 8.35], [2.827, 9.335, 11.81], [2.445, 4.823, 5.179], [1.469, 12.216, 9.848], [5.432, 1.145, 10.16]]}}, "run_times": ["melt and quenches on learned NEPs in LAMMPS, and an anneal on PET-MAD-S 1.6, 6 runs (101 to 106 atoms): 3,440 to 3,745 s each on 4 vCPUs (AMD EPYC).", "r²SCAN+rVV10 relaxation in VASP, 6 runs (101 to 106 atoms): 165 to 576 s each on 16 vCPUs (AMD EPYC, Intel Xeon).", "r²SCAN response to a field in VASP (106 atoms): 1,841 s on 16 vCPUs (AMD EPYC).", "r²SCAN+rVV10 force constants in VASP (106 atoms): 480 s on 16 vCPUs (AMD EPYC).", "r²SCAN+rVV10 elastic constants in VASP, 6 runs (101 to 106 atoms): 391 to 703 s each on 16 vCPUs (AMD EPYC, Intel Xeon).", "HSE06 levels in VASP, 4 runs (101 to 106 atoms): 95 to 107 s each on 16 vCPUs (AMD EPYC, Intel Xeon).", "r²SCAN optical spectrum in VASP, 4 runs (101 to 106 atoms): 164 to 452 s each on 16 vCPUs (AMD EPYC, Intel Xeon).", "r²SCAN response to a field in VASP, with no result, 3 runs: 39 to 64 s each on 16 vCPUs (AMD EPYC, Intel Xeon)."]}